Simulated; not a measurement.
{"formula": "Ba3Ga4Sn4", "space_group": "Immm", "property": "optical response and colour of a metal", "method": {"name": "r²SCAN", "program": "dft", "known_error": "In our tests on 21 metals, its reflectance near 633 nm missed the measured one by 4 percentage points in the median, but by 19 to 28 in copper, TiN and AuAl₂, and in an earlier test by 38 in VN."}, "notes": ["The spectrum is that of independent particles, without local fields or spin–orbit coupling. The free electrons' damping isn't calculated, but taken as 0.1 eV. The transitions between bands are smeared by 0.1 eV, and their lifetimes, which would smooth peaks and dips, are left out.", "A reflectance is a flat surface's at normal incidence, and the colour is that of its mirror reflection in daylight. They and ε are means over polarisations. The film is free-standing and has that mean ε, and the sunlight is AM1.5G. The sphere is far smaller than the wavelength, and a value for a range is a mean over photon energy. The dip is the lowest clear local minimum from 390 to 750 nm, and its place is only rough.", "The lowest plasmon is taken as the first energy at which ε₁ rises through zero with an ε₂ under 2, or under 5 if that zero is sharp. The strongest peak of energy loss can lie far higher. Over 8 eV ε₁ often grazes zero, so the plasmon can be many eV wide, and another zero could have counted. Its energy hasn't been tested against measurement."], "values": {"unscreened_plasma_energy_of_free_electrons_eV": 3.47, "least_unscreened_plasma_energy_over_polarisations_eV": 1.73, "polarisation_of_plasmon_and_onset": "along b", "lowest_plasmon_eV": 11.03, "interband_onset_eV": null, "reflectance_percent": {"450 nm": 52, "550 nm": 52, "633 nm": 49, "650 nm": 48}, "permittivity_at_633_nm": {"ε1": 6.4, "ε2": 20}, "dip_in_reflectance": {"wavelength_nm": 660, "reflectance_percent": 48}, "interband_ε2": {"0.5 eV": 44, "0.75 eV": 26, "1 eV": 19, "1.25 eV": 17, "1.5 eV": 18, "2 eV": 21, "3 eV": 15, "5 eV": 6.3}, "colour_CIELAB": {"L*": 77, "a*": -2, "b*": 0, "C*": 2}, "sunlight_absorbed_by_an_opaque_piece_percent": 46, "daylight_through_a_10_nm_film_percent": 22, "width_of_hyperbolic_range_eV": 0.0, "absorption_of_a_small_sphere_in_water_um2_per_um3": {"400 to 700 nm": 14, "700 to 1350 nm": 6.9}, "mean_interband_ε2_from_800_to_2500_nm": 22}, "structure": {"cell": {"a": 4.675, "b": 5.267, "c": 26.599}, "sites": [["Ba", "2a", 0, 0, 0], ["Ba", "4j", 0.5, 0, 0.1445], ["Ga", "4i", 0, 0, 0.4543], ["Ga", "4j", 0.5, 0, 0.302], ["Sn", "4i", 0, 0, 0.2474], ["Sn", "4j", 0.5, 0, 0.4033]], "relaxed_in": "r²SCAN", "starting_structure": "a calculated one from the Alexandria database"}, "ground_state": {"method": "r²SCAN", "program": "dft", "energy_above_hull_meV_per_atom": 59, "magnetic_order": "none"}, "notes_on_the_results": {"notes": ["The free electrons' plasma energy is 3.47 eV (4.1 along a, 4.1 along b and 1.7 along c). The plasmon is given for light polarised along b, where the crystal conducts best. That polarisation's ε₁ first rises through zero at 1.81 eV, but with an ε₂ of 9.2 that is too damped to count as a plasmon. The lowest zero that is sharp, or has little loss, is the plasmon at 11.03 eV.", "Up to 8 eV, the mean ε₂ of the transitions between bands has a local peak of 21 at 2.1 eV. For light polarised along b, the ε₂ of the transitions between bands is already over 1 at 0.3 eV, the lowest energy that is looked at, so no onset is given. A clear window, in which it stays under 1 just above the plasmon, is looked for only where the plasmon lies under 5 eV.", "At 633 nm, by axis, ε is 8.5 + 28i along a, 2.2 + 9.8i along b and 8.4 + 23i along c. Depending on the polarisation, it reflects 56% along a, 38% along b and 52% along c, a contrast of 18 points.", "The absorption of a small sphere of it in water has no strong, clear peak between 0.5 and 5 eV, but rises to 84 μm² per μm³ by 5 eV. The sphere's plasmon needs ε₁ near −3.5 and a small ε₂.", "From 0.3 eV, the lowest energy that is looked at, to 1.81 eV, ε₁ is negative for one polarisation and positive for another, and that is the widest of several such stretches. But to count as hyperbolic it has to be larger in size than ε₂ in both, and no such range is 0.05 eV wide. Within that stretch it comes nearest at 1.24 eV, where ε is 3.4 + 17i along a, −9.6 + 16i along b and 13 + 20i along c."]}, "run_times": {"this_property": ["r²SCAN single point with independent-particle optics (11 atoms, 200 k-points, 175 bands, k·p interpolation between the k-points): 3.1 min on 4 vCPUs (AMD EPYC)."]}}